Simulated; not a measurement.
{"series": "the vacancy at site 253 in a stack of Si₃N₄ on the polar faces of Al₀.₂₅Ga₀.₇₅N, and in stacks of the same bonding, by the channel's share of Al", "what_changes": "the channel's share of Al", "about": "These values are gathered from the members' own records, and the series may have further members that aren't given here. A pair of members is compared in the methods that have both. The methods disagree on it if two put it in opposite orders, each by more than any stated margin, and it's otherwise too close to tell if one is within that margin. Signs are counted likewise. A percentage is null where the mean size is within the margin. Agreement between methods doesn't show that they're right.", "quantities": [{"quantity": "the level +3/+2, in eV over the valence edge that each member names", "methods_and_checks": ["Plane-wave PAW DFT, with waves that fade out about a cutoff of 510 eV and end at 561, the one k-point (¼, ¼, ¼) and 0.01 eV of Gaussian smearing. The meta-GGA r²SCAN and the screened hybrid HSE06 each relaxed all the atoms, at a fixed lattice. Each cell is a periodic stack of 200 to 350 atoms or so, and a charge's images are corrected for in a model of layered dielectrics. Each charge has the lowest form that a search found near that site with the charge kept at the defect. Where a level lies outside the stack's gap, one of its charges is only metastable, and may lie several eV over a form that gives its carrier to the bands. A layer's band edges are calculated apart, in the same functional on a k-mesh, and lined up by the potential at its inner atoms. They are the bulk material's, and lack a thin layer's confinement, though a monolayer's are those of the lone sheet. A crystal's have r²SCAN's shift from spin–orbit coupling, which nothing else has, and a glass's lie in the tails of its bands. Against 10 measured levels of dangling bonds at Si and SiC under SiO₂, HSE06 was 0.58 eV off on average (28% of the gap). That failed our check, as it did no better between like cases than predicting no change. On Si its +1/0 levels were on average 0.31 eV too low (28%), and its 0/−1 levels 0.13 eV too high (12%). On SiC those of a C adatom over a second-layer C, which may not be the measured centre, were 2.01 eV too high (62%). On the hollow site, which was tried afterwards, its +1/0 level was 0.43 eV too low (13%), and its 0/−1 level 0.92 eV too high (28%). Against 46 measured levels of main-group defects in bulk crystals, placed in the middle of such stacks' channels, HSE06 gave a value for 43, and was 0.13 eV off on average (7% of the gap). That missed our marks, but beat predicting no change between like cases. Against 24 measured levels of transition metals placed likewise, HSE06 was 0.18 eV off on average (13% of the gap). That passed our check. Against 9 measured levels in insulators, which are less surely assigned, HSE06 gave a value for 7, and was 0.54 eV off on average (8% of the insulator's calculated gap), mostly too low. That missed our marks, but beat predicting no change between like cases. Against 36 measured valence offsets at insulators, HSE06 was 0.73 eV off on average (36% of their size), mostly too low. That missed our marks, but beat predicting no change between like cases. HSE06's isotropic hyperfine couplings were a median of 22% from 9 measured ones. That missed our marks, but beat predicting no change between like cases."], "members": [{"member": "0%: a vacancy of N, 1.2 Å into the amorphous Si₃N₄ from interface 1, the Ga face, (0001), of GaN under Si₃N₄ (at N253, which was bonded to two Si and one Ga), from the valence edge of GaN", "note": "In HSE06 these two charges are never the lowest together.", "HSE06": 1.16, "HISS": 1.6, "TASK": 0.62, "r²SCAN": 0.5}, {"member": "25%: a vacancy of N, 1.2 Å into the amorphous Si₃N₄ from interface 1, the metal face, (0001), of Al₀.₂₅Ga₀.₇₅N under Si₃N₄ (at N253, which was bonded to two Si and one Ga), from the valence edge of Al₀.₂₅Ga₀.₇₅N", "note": "In HSE06 these two charges are never the lowest together.", "HSE06": 1.35, "HISS": 1.8, "TASK": 0.81, "r²SCAN": 0.69}], "agreement": {"margin": 0.05, "HISS against HSE06": {"on_each_member's_sign": {"agree": 2, "disagree": 0}, "on_each_pair's_order": {"agree": 1, "disagree": 0}, "mean_difference": 0.445, "mean_absolute_difference_as_percent_of_the_mean_size": 35.5, "mean_absolute_difference_in_changes_between_members_as_percent_of_their_mean_size": 5.3}, "TASK against HSE06": {"on_each_member's_sign": {"agree": 2, "disagree": 0}, "on_each_pair's_order": {"agree": 1, "disagree": 0}, "mean_difference": -0.54, "mean_absolute_difference_as_percent_of_the_mean_size": 43.0, "mean_absolute_difference_in_changes_between_members_as_percent_of_their_mean_size": 0.0}, "r²SCAN against HSE06": {"on_each_member's_sign": {"agree": 2, "disagree": 0}, "on_each_pair's_order": {"agree": 1, "disagree": 0}, "mean_difference": -0.66, "mean_absolute_difference_as_percent_of_the_mean_size": 52.6, "mean_absolute_difference_in_changes_between_members_as_percent_of_their_mean_size": 0.0}}}, {"quantity": "the level +3/+1, in eV over the valence edge that each member names", "methods_and_checks": ["Plane-wave PAW DFT, with waves that fade out about a cutoff of 510 eV and end at 561, the one k-point (¼, ¼, ¼) and 0.01 eV of Gaussian smearing. The meta-GGA r²SCAN and the screened hybrid HSE06 each relaxed all the atoms, at a fixed lattice. Each cell is a periodic stack of 200 to 350 atoms or so, and a charge's images are corrected for in a model of layered dielectrics. Each charge has the lowest form that a search found near that site with the charge kept at the defect. Where a level lies outside the stack's gap, one of its charges is only metastable, and may lie several eV over a form that gives its carrier to the bands. A layer's band edges are calculated apart, in the same functional on a k-mesh, and lined up by the potential at its inner atoms. They are the bulk material's, and lack a thin layer's confinement, though a monolayer's are those of the lone sheet. A crystal's have r²SCAN's shift from spin–orbit coupling, which nothing else has, and a glass's lie in the tails of its bands. Against 10 measured levels of dangling bonds at Si and SiC under SiO₂, HSE06 was 0.58 eV off on average (28% of the gap). That failed our check, as it did no better between like cases than predicting no change. On Si its +1/0 levels were on average 0.31 eV too low (28%), and its 0/−1 levels 0.13 eV too high (12%). On SiC those of a C adatom over a second-layer C, which may not be the measured centre, were 2.01 eV too high (62%). On the hollow site, which was tried afterwards, its +1/0 level was 0.43 eV too low (13%), and its 0/−1 level 0.92 eV too high (28%). Against 46 measured levels of main-group defects in bulk crystals, placed in the middle of such stacks' channels, HSE06 gave a value for 43, and was 0.13 eV off on average (7% of the gap). That missed our marks, but beat predicting no change between like cases. Against 24 measured levels of transition metals placed likewise, HSE06 was 0.18 eV off on average (13% of the gap). That passed our check. Against 9 measured levels in insulators, which are less surely assigned, HSE06 gave a value for 7, and was 0.54 eV off on average (8% of the insulator's calculated gap), mostly too low. That missed our marks, but beat predicting no change between like cases. Against 36 measured valence offsets at insulators, HSE06 was 0.73 eV off on average (36% of their size), mostly too low. That missed our marks, but beat predicting no change between like cases. HSE06's isotropic hyperfine couplings were a median of 22% from 9 measured ones. That missed our marks, but beat predicting no change between like cases."], "members": [{"member": "0%: a vacancy of N, 1.2 Å into the amorphous Si₃N₄ from interface 1, the Ga face, (0001), of GaN under Si₃N₄ (at N253, which was bonded to two Si and one Ga), from the valence edge of GaN", "HSE06": 0.86, "HISS": 1.26, "TASK": 0.3, "r²SCAN": 0.25}, {"member": "25%: a vacancy of N, 1.2 Å into the amorphous Si₃N₄ from interface 1, the metal face, (0001), of Al₀.₂₅Ga₀.₇₅N under Si₃N₄ (at N253, which was bonded to two Si and one Ga), from the valence edge of Al₀.₂₅Ga₀.₇₅N", "HSE06": 1.03, "HISS": 1.45, "TASK": 0.48, "r²SCAN": 0.42}], "agreement": {"margin": 0.05, "HISS against HSE06": {"on_each_member's_sign": {"agree": 2, "disagree": 0}, "on_each_pair's_order": {"agree": 1, "disagree": 0}, "mean_difference": 0.41, "mean_absolute_difference_as_percent_of_the_mean_size": 43.4, "mean_absolute_difference_in_changes_between_members_as_percent_of_their_mean_size": 11.8}, "TASK against HSE06": {"on_each_member's_sign": {"agree": 2, "disagree": 0}, "on_each_pair's_order": {"agree": 1, "disagree": 0}, "mean_difference": -0.555, "mean_absolute_difference_as_percent_of_the_mean_size": 58.7, "mean_absolute_difference_in_changes_between_members_as_percent_of_their_mean_size": 5.9}, "r²SCAN against HSE06": {"on_each_member's_sign": {"agree": 2, "disagree": 0}, "on_each_pair's_order": {"agree": 1, "disagree": 0}, "mean_difference": -0.61, "mean_absolute_difference_as_percent_of_the_mean_size": 64.6, "mean_absolute_difference_in_changes_between_members_as_percent_of_their_mean_size": 0.0}}}, {"quantity": "the level +2/+1, in eV over the valence edge that each member names", "methods_and_checks": ["Plane-wave PAW DFT, with waves that fade out about a cutoff of 510 eV and end at 561, the one k-point (¼, ¼, ¼) and 0.01 eV of Gaussian smearing. The meta-GGA r²SCAN and the screened hybrid HSE06 each relaxed all the atoms, at a fixed lattice. Each cell is a periodic stack of 200 to 350 atoms or so, and a charge's images are corrected for in a model of layered dielectrics. Each charge has the lowest form that a search found near that site with the charge kept at the defect. Where a level lies outside the stack's gap, one of its charges is only metastable, and may lie several eV over a form that gives its carrier to the bands. A layer's band edges are calculated apart, in the same functional on a k-mesh, and lined up by the potential at its inner atoms. They are the bulk material's, and lack a thin layer's confinement, though a monolayer's are those of the lone sheet. A crystal's have r²SCAN's shift from spin–orbit coupling, which nothing else has, and a glass's lie in the tails of its bands. Against 10 measured levels of dangling bonds at Si and SiC under SiO₂, HSE06 was 0.58 eV off on average (28% of the gap). That failed our check, as it did no better between like cases than predicting no change. On Si its +1/0 levels were on average 0.31 eV too low (28%), and its 0/−1 levels 0.13 eV too high (12%). On SiC those of a C adatom over a second-layer C, which may not be the measured centre, were 2.01 eV too high (62%). On the hollow site, which was tried afterwards, its +1/0 level was 0.43 eV too low (13%), and its 0/−1 level 0.92 eV too high (28%). Against 46 measured levels of main-group defects in bulk crystals, placed in the middle of such stacks' channels, HSE06 gave a value for 43, and was 0.13 eV off on average (7% of the gap). That missed our marks, but beat predicting no change between like cases. Against 24 measured levels of transition metals placed likewise, HSE06 was 0.18 eV off on average (13% of the gap). That passed our check. Against 9 measured levels in insulators, which are less surely assigned, HSE06 gave a value for 7, and was 0.54 eV off on average (8% of the insulator's calculated gap), mostly too low. That missed our marks, but beat predicting no change between like cases. Against 36 measured valence offsets at insulators, HSE06 was 0.73 eV off on average (36% of their size), mostly too low. That missed our marks, but beat predicting no change between like cases. HSE06's isotropic hyperfine couplings were a median of 22% from 9 measured ones. That missed our marks, but beat predicting no change between like cases."], "members": [{"member": "0%: a vacancy of N, 1.2 Å into the amorphous Si₃N₄ from interface 1, the Ga face, (0001), of GaN under Si₃N₄ (at N253, which was bonded to two Si and one Ga), from the valence edge of GaN", "note": "In HSE06 these two charges are never the lowest together.", "HSE06": 0.56, "HISS": 0.92, "TASK": -0.02, "r²SCAN": -0.01}, {"member": "25%: a vacancy of N, 1.2 Å into the amorphous Si₃N₄ from interface 1, the metal face, (0001), of Al₀.₂₅Ga₀.₇₅N under Si₃N₄ (at N253, which was bonded to two Si and one Ga), from the valence edge of Al₀.₂₅Ga₀.₇₅N", "note": "In HSE06 these two charges are never the lowest together.", "HSE06": 0.72, "HISS": 1.09, "TASK": 0.15, "r²SCAN": 0.15}], "agreement": {"margin": 0.05, "HISS against HSE06": {"on_each_member's_sign": {"agree": 2, "disagree": 0}, "on_each_pair's_order": {"agree": 1, "disagree": 0}, "mean_difference": 0.365, "mean_absolute_difference_as_percent_of_the_mean_size": 57.0, "mean_absolute_difference_in_changes_between_members_as_percent_of_their_mean_size": 6.3}, "TASK against HSE06": {"on_each_member's_sign": {"agree": 1, "disagree": 0, "too_close_to_tell": 1}, "on_each_pair's_order": {"agree": 1, "disagree": 0}, "mean_difference": -0.575, "mean_absolute_difference_as_percent_of_the_mean_size": 89.8, "mean_absolute_difference_in_changes_between_members_as_percent_of_their_mean_size": 6.3}, "r²SCAN against HSE06": {"on_each_member's_sign": {"agree": 1, "disagree": 0, "too_close_to_tell": 1}, "on_each_pair's_order": {"agree": 1, "disagree": 0}, "mean_difference": -0.57, "mean_absolute_difference_as_percent_of_the_mean_size": 89.1, "mean_absolute_difference_in_changes_between_members_as_percent_of_their_mean_size": 0.0}}}, {"quantity": "the level +1/0, in eV over the valence edge that each member names", "methods_and_checks": ["Plane-wave PAW DFT, with waves that fade out about a cutoff of 510 eV and end at 561, the one k-point (¼, ¼, ¼) and 0.01 eV of Gaussian smearing. The meta-GGA r²SCAN and the screened hybrid HSE06 each relaxed all the atoms, at a fixed lattice. Each cell is a periodic stack of 200 to 350 atoms or so, and a charge's images are corrected for in a model of layered dielectrics. Each charge has the lowest form that a search found near that site with the charge kept at the defect. Where a level lies outside the stack's gap, one of its charges is only metastable, and may lie several eV over a form that gives its carrier to the bands. A layer's band edges are calculated apart, in the same functional on a k-mesh, and lined up by the potential at its inner atoms. They are the bulk material's, and lack a thin layer's confinement, though a monolayer's are those of the lone sheet. A crystal's have r²SCAN's shift from spin–orbit coupling, which nothing else has, and a glass's lie in the tails of its bands. Against 10 measured levels of dangling bonds at Si and SiC under SiO₂, HSE06 was 0.58 eV off on average (28% of the gap). That failed our check, as it did no better between like cases than predicting no change. On Si its +1/0 levels were on average 0.31 eV too low (28%), and its 0/−1 levels 0.13 eV too high (12%). On SiC those of a C adatom over a second-layer C, which may not be the measured centre, were 2.01 eV too high (62%). On the hollow site, which was tried afterwards, its +1/0 level was 0.43 eV too low (13%), and its 0/−1 level 0.92 eV too high (28%). Against 46 measured levels of main-group defects in bulk crystals, placed in the middle of such stacks' channels, HSE06 gave a value for 43, and was 0.13 eV off on average (7% of the gap). That missed our marks, but beat predicting no change between like cases. Against 24 measured levels of transition metals placed likewise, HSE06 was 0.18 eV off on average (13% of the gap). That passed our check. Against 9 measured levels in insulators, which are less surely assigned, HSE06 gave a value for 7, and was 0.54 eV off on average (8% of the insulator's calculated gap), mostly too low. That missed our marks, but beat predicting no change between like cases. Against 36 measured valence offsets at insulators, HSE06 was 0.73 eV off on average (36% of their size), mostly too low. That missed our marks, but beat predicting no change between like cases. HSE06's isotropic hyperfine couplings were a median of 22% from 9 measured ones. That missed our marks, but beat predicting no change between like cases."], "members": [{"member": "0%: a vacancy of N, 1.2 Å into the amorphous Si₃N₄ from interface 1, the Ga face, (0001), of GaN under Si₃N₄ (at N253, which was bonded to two Si and one Ga), from the valence edge of GaN", "HSE06": 2.71, "HISS": 3.15, "TASK": 2.38, "r²SCAN": 2.13}, {"member": "25%: a vacancy of N, 1.2 Å into the amorphous Si₃N₄ from interface 1, the metal face, (0001), of Al₀.₂₅Ga₀.₇₅N under Si₃N₄ (at N253, which was bonded to two Si and one Ga), from the valence edge of Al₀.₂₅Ga₀.₇₅N", "HSE06": 2.93, "HISS": 3.39, "TASK": 2.59, "r²SCAN": 2.34}], "agreement": {"margin": 0.05, "HISS against HSE06": {"on_each_member's_sign": {"agree": 2, "disagree": 0}, "on_each_pair's_order": {"agree": 1, "disagree": 0}, "mean_difference": 0.45, "mean_absolute_difference_as_percent_of_the_mean_size": 16.0, "mean_absolute_difference_in_changes_between_members_as_percent_of_their_mean_size": 9.1}, "TASK against HSE06": {"on_each_member's_sign": {"agree": 2, "disagree": 0}, "on_each_pair's_order": {"agree": 1, "disagree": 0}, "mean_difference": -0.335, "mean_absolute_difference_as_percent_of_the_mean_size": 11.9, "mean_absolute_difference_in_changes_between_members_as_percent_of_their_mean_size": 4.5}, "r²SCAN against HSE06": {"on_each_member's_sign": {"agree": 2, "disagree": 0}, "on_each_pair's_order": {"agree": 1, "disagree": 0}, "mean_difference": -0.585, "mean_absolute_difference_as_percent_of_the_mean_size": 20.7, "mean_absolute_difference_in_changes_between_members_as_percent_of_their_mean_size": 4.5}}}, {"quantity": "the level 0/−1, in eV over the valence edge that each member names", "methods_and_checks": ["Plane-wave PAW DFT, with waves that fade out about a cutoff of 510 eV and end at 561, the one k-point (¼, ¼, ¼) and 0.01 eV of Gaussian smearing. The meta-GGA r²SCAN and the screened hybrid HSE06 each relaxed all the atoms, at a fixed lattice. Each cell is a periodic stack of 200 to 350 atoms or so, and a charge's images are corrected for in a model of layered dielectrics. Each charge has the lowest form that a search found near that site with the charge kept at the defect. Where a level lies outside the stack's gap, one of its charges is only metastable, and may lie several eV over a form that gives its carrier to the bands. A layer's band edges are calculated apart, in the same functional on a k-mesh, and lined up by the potential at its inner atoms. They are the bulk material's, and lack a thin layer's confinement, though a monolayer's are those of the lone sheet. A crystal's have r²SCAN's shift from spin–orbit coupling, which nothing else has, and a glass's lie in the tails of its bands. Against 10 measured levels of dangling bonds at Si and SiC under SiO₂, HSE06 was 0.58 eV off on average (28% of the gap). That failed our check, as it did no better between like cases than predicting no change. On Si its +1/0 levels were on average 0.31 eV too low (28%), and its 0/−1 levels 0.13 eV too high (12%). On SiC those of a C adatom over a second-layer C, which may not be the measured centre, were 2.01 eV too high (62%). On the hollow site, which was tried afterwards, its +1/0 level was 0.43 eV too low (13%), and its 0/−1 level 0.92 eV too high (28%). Against 46 measured levels of main-group defects in bulk crystals, placed in the middle of such stacks' channels, HSE06 gave a value for 43, and was 0.13 eV off on average (7% of the gap). That missed our marks, but beat predicting no change between like cases. Against 24 measured levels of transition metals placed likewise, HSE06 was 0.18 eV off on average (13% of the gap). That passed our check. Against 9 measured levels in insulators, which are less surely assigned, HSE06 gave a value for 7, and was 0.54 eV off on average (8% of the insulator's calculated gap), mostly too low. That missed our marks, but beat predicting no change between like cases. Against 36 measured valence offsets at insulators, HSE06 was 0.73 eV off on average (36% of their size), mostly too low. That missed our marks, but beat predicting no change between like cases. HSE06's isotropic hyperfine couplings were a median of 22% from 9 measured ones. That missed our marks, but beat predicting no change between like cases."], "members": [{"member": "0%: a vacancy of N, 1.2 Å into the amorphous Si₃N₄ from interface 1, the Ga face, (0001), of GaN under Si₃N₄ (at N253, which was bonded to two Si and one Ga), from the valence edge of GaN", "HSE06": 2.89, "HISS": 3.35, "TASK": 2.46, "r²SCAN": 2.31}, {"member": "25%: a vacancy of N, 1.2 Å into the amorphous Si₃N₄ from interface 1, the metal face, (0001), of Al₀.₂₅Ga₀.₇₅N under Si₃N₄ (at N253, which was bonded to two Si and one Ga), from the valence edge of Al₀.₂₅Ga₀.₇₅N", "HSE06": 3.15, "HISS": 3.63, "TASK": 2.73, "r²SCAN": 2.56}], "agreement": {"margin": 0.05, "HISS against HSE06": {"on_each_member's_sign": {"agree": 2, "disagree": 0}, "on_each_pair's_order": {"agree": 1, "disagree": 0}, "mean_difference": 0.47, "mean_absolute_difference_as_percent_of_the_mean_size": 15.6, "mean_absolute_difference_in_changes_between_members_as_percent_of_their_mean_size": 7.7}, "TASK against HSE06": {"on_each_member's_sign": {"agree": 2, "disagree": 0}, "on_each_pair's_order": {"agree": 1, "disagree": 0}, "mean_difference": -0.425, "mean_absolute_difference_as_percent_of_the_mean_size": 14.1, "mean_absolute_difference_in_changes_between_members_as_percent_of_their_mean_size": 3.8}, "r²SCAN against HSE06": {"on_each_member's_sign": {"agree": 2, "disagree": 0}, "on_each_pair's_order": {"agree": 1, "disagree": 0}, "mean_difference": -0.585, "mean_absolute_difference_as_percent_of_the_mean_size": 19.4, "mean_absolute_difference_in_changes_between_members_as_percent_of_their_mean_size": 3.8}}}, {"quantity": "the formation energy of charge +3, in eV, with atoms exchanged with their elements and the Fermi level at the valence edge that each member names", "methods_and_checks": ["Plane-wave PAW DFT, with waves that fade out about a cutoff of 510 eV and end at 561, the one k-point (¼, ¼, ¼) and 0.01 eV of Gaussian smearing. The meta-GGA r²SCAN and the screened hybrid HSE06 each relaxed all the atoms, at a fixed lattice. Each cell is a periodic stack of 200 to 350 atoms or so, and a charge's images are corrected for in a model of layered dielectrics. Each charge has the lowest form that a search found near that site with the charge kept at the defect. Where a level lies outside the stack's gap, one of its charges is only metastable, and may lie several eV over a form that gives its carrier to the bands. A layer's band edges are calculated apart, in the same functional on a k-mesh, and lined up by the potential at its inner atoms. They are the bulk material's, and lack a thin layer's confinement, though a monolayer's are those of the lone sheet. A crystal's have r²SCAN's shift from spin–orbit coupling, which nothing else has, and a glass's lie in the tails of its bands. Against 10 measured levels of dangling bonds at Si and SiC under SiO₂, HSE06 was 0.58 eV off on average (28% of the gap). That failed our check, as it did no better between like cases than predicting no change. On Si its +1/0 levels were on average 0.31 eV too low (28%), and its 0/−1 levels 0.13 eV too high (12%). On SiC those of a C adatom over a second-layer C, which may not be the measured centre, were 2.01 eV too high (62%). On the hollow site, which was tried afterwards, its +1/0 level was 0.43 eV too low (13%), and its 0/−1 level 0.92 eV too high (28%). Against 46 measured levels of main-group defects in bulk crystals, placed in the middle of such stacks' channels, HSE06 gave a value for 43, and was 0.13 eV off on average (7% of the gap). That missed our marks, but beat predicting no change between like cases. Against 24 measured levels of transition metals placed likewise, HSE06 was 0.18 eV off on average (13% of the gap). That passed our check. Against 9 measured levels in insulators, which are less surely assigned, HSE06 gave a value for 7, and was 0.54 eV off on average (8% of the insulator's calculated gap), mostly too low. That missed our marks, but beat predicting no change between like cases. Against 36 measured valence offsets at insulators, HSE06 was 0.73 eV off on average (36% of their size), mostly too low. That missed our marks, but beat predicting no change between like cases. HSE06's isotropic hyperfine couplings were a median of 22% from 9 measured ones. That missed our marks, but beat predicting no change between like cases."], "members": [{"member": "0%: a vacancy of N, 1.2 Å into the amorphous Si₃N₄ from interface 1, the Ga face, (0001), of GaN under Si₃N₄ (at N253, which was bonded to two Si and one Ga), from the valence edge of GaN", "r²SCAN": 1.56}, {"member": "25%: a vacancy of N, 1.2 Å into the amorphous Si₃N₄ from interface 1, the metal face, (0001), of Al₀.₂₅Ga₀.₇₅N under Si₃N₄ (at N253, which was bonded to two Si and one Ga), from the valence edge of Al₀.₂₅Ga₀.₇₅N", "HSE06": -0.9, "HISS": -1.7, "r²SCAN": 1.0}]}, {"quantity": "the formation energy of charge +2, in eV, with atoms exchanged with their elements and the Fermi level at the valence edge that each member names", "methods_and_checks": ["Plane-wave PAW DFT, with waves that fade out about a cutoff of 510 eV and end at 561, the one k-point (¼, ¼, ¼) and 0.01 eV of Gaussian smearing. The meta-GGA r²SCAN and the screened hybrid HSE06 each relaxed all the atoms, at a fixed lattice. Each cell is a periodic stack of 200 to 350 atoms or so, and a charge's images are corrected for in a model of layered dielectrics. Each charge has the lowest form that a search found near that site with the charge kept at the defect. Where a level lies outside the stack's gap, one of its charges is only metastable, and may lie several eV over a form that gives its carrier to the bands. A layer's band edges are calculated apart, in the same functional on a k-mesh, and lined up by the potential at its inner atoms. They are the bulk material's, and lack a thin layer's confinement, though a monolayer's are those of the lone sheet. A crystal's have r²SCAN's shift from spin–orbit coupling, which nothing else has, and a glass's lie in the tails of its bands. Against 10 measured levels of dangling bonds at Si and SiC under SiO₂, HSE06 was 0.58 eV off on average (28% of the gap). That failed our check, as it did no better between like cases than predicting no change. On Si its +1/0 levels were on average 0.31 eV too low (28%), and its 0/−1 levels 0.13 eV too high (12%). On SiC those of a C adatom over a second-layer C, which may not be the measured centre, were 2.01 eV too high (62%). On the hollow site, which was tried afterwards, its +1/0 level was 0.43 eV too low (13%), and its 0/−1 level 0.92 eV too high (28%). Against 46 measured levels of main-group defects in bulk crystals, placed in the middle of such stacks' channels, HSE06 gave a value for 43, and was 0.13 eV off on average (7% of the gap). That missed our marks, but beat predicting no change between like cases. Against 24 measured levels of transition metals placed likewise, HSE06 was 0.18 eV off on average (13% of the gap). That passed our check. Against 9 measured levels in insulators, which are less surely assigned, HSE06 gave a value for 7, and was 0.54 eV off on average (8% of the insulator's calculated gap), mostly too low. That missed our marks, but beat predicting no change between like cases. Against 36 measured valence offsets at insulators, HSE06 was 0.73 eV off on average (36% of their size), mostly too low. That missed our marks, but beat predicting no change between like cases. HSE06's isotropic hyperfine couplings were a median of 22% from 9 measured ones. That missed our marks, but beat predicting no change between like cases."], "members": [{"member": "0%: a vacancy of N, 1.2 Å into the amorphous Si₃N₄ from interface 1, the Ga face, (0001), of GaN under Si₃N₄ (at N253, which was bonded to two Si and one Ga), from the valence edge of GaN", "HSE06": 0.83, "HISS": 0.52, "r²SCAN": 2.06}, {"member": "25%: a vacancy of N, 1.2 Å into the amorphous Si₃N₄ from interface 1, the metal face, (0001), of Al₀.₂₅Ga₀.₇₅N under Si₃N₄ (at N253, which was bonded to two Si and one Ga), from the valence edge of Al₀.₂₅Ga₀.₇₅N", "HSE06": 0.45, "HISS": 0.1, "r²SCAN": 1.68}], "agreement": {"margin": 0.05, "all methods": {"on_each_member's_sign": {"agree": 2, "disagree": 0}, "on_each_pair's_order": {"agree": 1, "disagree": 0}}, "HISS against HSE06": {"on_each_member's_sign": {"agree": 2, "disagree": 0}, "on_each_pair's_order": {"agree": 1, "disagree": 0}, "mean_absolute_difference_as_percent_of_the_mean_size": 51.6, "mean_absolute_difference_in_changes_between_members_as_percent_of_their_mean_size": 10.5}, "r²SCAN against HSE06": {"on_each_member's_sign": {"agree": 2, "disagree": 0}, "on_each_pair's_order": {"agree": 1, "disagree": 0}, "mean_difference": 1.23, "mean_absolute_difference_as_percent_of_the_mean_size": 192.2, "mean_absolute_difference_in_changes_between_members_as_percent_of_their_mean_size": 0.0}}}, {"quantity": "the formation energy of charge +1, in eV, with atoms exchanged with their elements and the Fermi level at the valence edge that each member names", "methods_and_checks": ["Plane-wave PAW DFT, with waves that fade out about a cutoff of 510 eV and end at 561, the one k-point (¼, ¼, ¼) and 0.01 eV of Gaussian smearing. The meta-GGA r²SCAN and the screened hybrid HSE06 each relaxed all the atoms, at a fixed lattice. Each cell is a periodic stack of 200 to 350 atoms or so, and a charge's images are corrected for in a model of layered dielectrics. Each charge has the lowest form that a search found near that site with the charge kept at the defect. Where a level lies outside the stack's gap, one of its charges is only metastable, and may lie several eV over a form that gives its carrier to the bands. A layer's band edges are calculated apart, in the same functional on a k-mesh, and lined up by the potential at its inner atoms. They are the bulk material's, and lack a thin layer's confinement, though a monolayer's are those of the lone sheet. A crystal's have r²SCAN's shift from spin–orbit coupling, which nothing else has, and a glass's lie in the tails of its bands. Against 10 measured levels of dangling bonds at Si and SiC under SiO₂, HSE06 was 0.58 eV off on average (28% of the gap). That failed our check, as it did no better between like cases than predicting no change. On Si its +1/0 levels were on average 0.31 eV too low (28%), and its 0/−1 levels 0.13 eV too high (12%). On SiC those of a C adatom over a second-layer C, which may not be the measured centre, were 2.01 eV too high (62%). On the hollow site, which was tried afterwards, its +1/0 level was 0.43 eV too low (13%), and its 0/−1 level 0.92 eV too high (28%). Against 46 measured levels of main-group defects in bulk crystals, placed in the middle of such stacks' channels, HSE06 gave a value for 43, and was 0.13 eV off on average (7% of the gap). That missed our marks, but beat predicting no change between like cases. Against 24 measured levels of transition metals placed likewise, HSE06 was 0.18 eV off on average (13% of the gap). That passed our check. Against 9 measured levels in insulators, which are less surely assigned, HSE06 gave a value for 7, and was 0.54 eV off on average (8% of the insulator's calculated gap), mostly too low. That missed our marks, but beat predicting no change between like cases. Against 36 measured valence offsets at insulators, HSE06 was 0.73 eV off on average (36% of their size), mostly too low. That missed our marks, but beat predicting no change between like cases. HSE06's isotropic hyperfine couplings were a median of 22% from 9 measured ones. That missed our marks, but beat predicting no change between like cases."], "members": [{"member": "0%: a vacancy of N, 1.2 Å into the amorphous Si₃N₄ from interface 1, the Ga face, (0001), of GaN under Si₃N₄ (at N253, which was bonded to two Si and one Ga), from the valence edge of GaN", "HSE06": 1.39, "HISS": 1.44, "r²SCAN": 2.05}, {"member": "25%: a vacancy of N, 1.2 Å into the amorphous Si₃N₄ from interface 1, the metal face, (0001), of Al₀.₂₅Ga₀.₇₅N under Si₃N₄ (at N253, which was bonded to two Si and one Ga), from the valence edge of Al₀.₂₅Ga₀.₇₅N", "HSE06": 1.17, "HISS": 1.19, "r²SCAN": 1.84}], "agreement": {"margin": 0.05, "all methods": {"on_each_member's_sign": {"agree": 2, "disagree": 0}, "on_each_pair's_order": {"agree": 1, "disagree": 0}}, "HISS against HSE06": {"on_each_member's_sign": {"agree": 2, "disagree": 0}, "on_each_pair's_order": {"agree": 1, "disagree": 0}, "mean_difference": 0.035, "mean_absolute_difference_as_percent_of_the_mean_size": 2.7, "mean_absolute_difference_in_changes_between_members_as_percent_of_their_mean_size": 13.6}, "r²SCAN against HSE06": {"on_each_member's_sign": {"agree": 2, "disagree": 0}, "on_each_pair's_order": {"agree": 1, "disagree": 0}, "mean_difference": 0.665, "mean_absolute_difference_as_percent_of_the_mean_size": 52.0, "mean_absolute_difference_in_changes_between_members_as_percent_of_their_mean_size": 4.5}}}, {"quantity": "the formation energy of charge 0, in eV, with atoms exchanged with their elements", "methods_and_checks": ["Plane-wave PAW DFT, with waves that fade out about a cutoff of 510 eV and end at 561, the one k-point (¼, ¼, ¼) and 0.01 eV of Gaussian smearing. The meta-GGA r²SCAN and the screened hybrid HSE06 each relaxed all the atoms, at a fixed lattice. Each cell is a periodic stack of 200 to 350 atoms or so, and a charge's images are corrected for in a model of layered dielectrics. Each charge has the lowest form that a search found near that site with the charge kept at the defect. Where a level lies outside the stack's gap, one of its charges is only metastable, and may lie several eV over a form that gives its carrier to the bands. A layer's band edges are calculated apart, in the same functional on a k-mesh, and lined up by the potential at its inner atoms. They are the bulk material's, and lack a thin layer's confinement, though a monolayer's are those of the lone sheet. A crystal's have r²SCAN's shift from spin–orbit coupling, which nothing else has, and a glass's lie in the tails of its bands. Against 10 measured levels of dangling bonds at Si and SiC under SiO₂, HSE06 was 0.58 eV off on average (28% of the gap). That failed our check, as it did no better between like cases than predicting no change. On Si its +1/0 levels were on average 0.31 eV too low (28%), and its 0/−1 levels 0.13 eV too high (12%). On SiC those of a C adatom over a second-layer C, which may not be the measured centre, were 2.01 eV too high (62%). On the hollow site, which was tried afterwards, its +1/0 level was 0.43 eV too low (13%), and its 0/−1 level 0.92 eV too high (28%). Against 46 measured levels of main-group defects in bulk crystals, placed in the middle of such stacks' channels, HSE06 gave a value for 43, and was 0.13 eV off on average (7% of the gap). That missed our marks, but beat predicting no change between like cases. Against 24 measured levels of transition metals placed likewise, HSE06 was 0.18 eV off on average (13% of the gap). That passed our check. Against 9 measured levels in insulators, which are less surely assigned, HSE06 gave a value for 7, and was 0.54 eV off on average (8% of the insulator's calculated gap), mostly too low. That missed our marks, but beat predicting no change between like cases. Against 36 measured valence offsets at insulators, HSE06 was 0.73 eV off on average (36% of their size), mostly too low. That missed our marks, but beat predicting no change between like cases. HSE06's isotropic hyperfine couplings were a median of 22% from 9 measured ones. That missed our marks, but beat predicting no change between like cases."], "members": [{"member": "0%: a vacancy of N, 1.2 Å into the amorphous Si₃N₄ from interface 1, the Ga face, (0001), of GaN under Si₃N₄ (at N253, which was bonded to two Si and one Ga), from the valence edge of GaN", "HSE06": 4.1, "HISS": 4.59, "r²SCAN": 4.18}, {"member": "25%: a vacancy of N, 1.2 Å into the amorphous Si₃N₄ from interface 1, the metal face, (0001), of Al₀.₂₅Ga₀.₇₅N under Si₃N₄ (at N253, which was bonded to two Si and one Ga), from the valence edge of Al₀.₂₅Ga₀.₇₅N", "HSE06": 4.1, "HISS": 4.58, "r²SCAN": 4.17}], "agreement": {"margin": 0.05, "all methods": {"on_each_member's_sign": {"agree": 2, "disagree": 0}, "on_each_pair's_order": {"agree": 0, "disagree": 0, "too_close_to_tell": 1}}, "HISS against HSE06": {"on_each_member's_sign": {"agree": 2, "disagree": 0}, "on_each_pair's_order": {"agree": 0, "disagree": 0, "too_close_to_tell": 1}, "mean_difference": 0.485, "mean_absolute_difference_as_percent_of_the_mean_size": 11.8, "mean_absolute_difference_in_changes_between_members_as_percent_of_their_mean_size": null}, "r²SCAN against HSE06": {"on_each_member's_sign": {"agree": 2, "disagree": 0}, "on_each_pair's_order": {"agree": 0, "disagree": 0, "too_close_to_tell": 1}, "mean_difference": 0.075, "mean_absolute_difference_as_percent_of_the_mean_size": 1.8, "mean_absolute_difference_in_changes_between_members_as_percent_of_their_mean_size": null}}}, {"quantity": "the formation energy of charge −1, in eV, with atoms exchanged with their elements and the Fermi level at the valence edge that each member names", "methods_and_checks": ["Plane-wave PAW DFT, with waves that fade out about a cutoff of 510 eV and end at 561, the one k-point (¼, ¼, ¼) and 0.01 eV of Gaussian smearing. The meta-GGA r²SCAN and the screened hybrid HSE06 each relaxed all the atoms, at a fixed lattice. Each cell is a periodic stack of 200 to 350 atoms or so, and a charge's images are corrected for in a model of layered dielectrics. Each charge has the lowest form that a search found near that site with the charge kept at the defect. Where a level lies outside the stack's gap, one of its charges is only metastable, and may lie several eV over a form that gives its carrier to the bands. A layer's band edges are calculated apart, in the same functional on a k-mesh, and lined up by the potential at its inner atoms. They are the bulk material's, and lack a thin layer's confinement, though a monolayer's are those of the lone sheet. A crystal's have r²SCAN's shift from spin–orbit coupling, which nothing else has, and a glass's lie in the tails of its bands. Against 10 measured levels of dangling bonds at Si and SiC under SiO₂, HSE06 was 0.58 eV off on average (28% of the gap). That failed our check, as it did no better between like cases than predicting no change. On Si its +1/0 levels were on average 0.31 eV too low (28%), and its 0/−1 levels 0.13 eV too high (12%). On SiC those of a C adatom over a second-layer C, which may not be the measured centre, were 2.01 eV too high (62%). On the hollow site, which was tried afterwards, its +1/0 level was 0.43 eV too low (13%), and its 0/−1 level 0.92 eV too high (28%). Against 46 measured levels of main-group defects in bulk crystals, placed in the middle of such stacks' channels, HSE06 gave a value for 43, and was 0.13 eV off on average (7% of the gap). That missed our marks, but beat predicting no change between like cases. Against 24 measured levels of transition metals placed likewise, HSE06 was 0.18 eV off on average (13% of the gap). That passed our check. Against 9 measured levels in insulators, which are less surely assigned, HSE06 gave a value for 7, and was 0.54 eV off on average (8% of the insulator's calculated gap), mostly too low. That missed our marks, but beat predicting no change between like cases. Against 36 measured valence offsets at insulators, HSE06 was 0.73 eV off on average (36% of their size), mostly too low. That missed our marks, but beat predicting no change between like cases. HSE06's isotropic hyperfine couplings were a median of 22% from 9 measured ones. That missed our marks, but beat predicting no change between like cases."], "members": [{"member": "0%: a vacancy of N, 1.2 Å into the amorphous Si₃N₄ from interface 1, the Ga face, (0001), of GaN under Si₃N₄ (at N253, which was bonded to two Si and one Ga), from the valence edge of GaN", "HSE06": 7.0, "HISS": 7.94, "r²SCAN": 6.49}, {"member": "25%: a vacancy of N, 1.2 Å into the amorphous Si₃N₄ from interface 1, the metal face, (0001), of Al₀.₂₅Ga₀.₇₅N under Si₃N₄ (at N253, which was bonded to two Si and one Ga), from the valence edge of Al₀.₂₅Ga₀.₇₅N", "HSE06": 7.25, "HISS": 8.22, "r²SCAN": 6.73}], "agreement": {"margin": 0.05, "all methods": {"on_each_member's_sign": {"agree": 2, "disagree": 0}, "on_each_pair's_order": {"agree": 1, "disagree": 0}}, "HISS against HSE06": {"on_each_member's_sign": {"agree": 2, "disagree": 0}, "on_each_pair's_order": {"agree": 1, "disagree": 0}, "mean_difference": 0.955, "mean_absolute_difference_as_percent_of_the_mean_size": 13.4, "mean_absolute_difference_in_changes_between_members_as_percent_of_their_mean_size": 12.0}, "r²SCAN against HSE06": {"on_each_member's_sign": {"agree": 2, "disagree": 0}, "on_each_pair's_order": {"agree": 1, "disagree": 0}, "mean_difference": -0.515, "mean_absolute_difference_as_percent_of_the_mean_size": 7.2, "mean_absolute_difference_in_changes_between_members_as_percent_of_their_mean_size": 4.0}}}]}